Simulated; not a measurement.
{"formula": "PrCrO4", "space_group": "I4_1/amd", "property": "relaxed structure and formation energy", "method": {"name": "r²SCAN+U (U = 1 eV on Cr)", "program": "our DFT code", "known_error": "On oxides and halides with a U in our tests, it missed measured formation enthalpies by 0.03 eV per atom and volumes by 1% on average. Its competing phases and elements may have used any of our builds. Put on one zero, their energies agreed within 0.13 meV per atom in nine of ten, but about one magnetic run in fifty ended in another state."}, "notes": ["The hull is built from a list of measured and predicted phases of these elements, in the same method. Most of those were relaxed by a learned potential and then loosely by DFT, which in a few left the potential's cell as it was.", "The energies of the metals with a U, and of O₂, F₂ and Cl₂, each have a shift that is fitted to measured formation enthalpies.", "The formation energy is relative to double hcp Pr, Cr's fitted energy and O₂'s fitted energy.", "Pr is calculated as trivalent, with its 4f electrons held in the core, so their moment and levels are left out. Its PAW file is pslibrary's, regenerated with an added f projector that was set by agreement with VASP.", "Holding 4f in the core leaves false steps in formation energy from one lanthanide to the next. In our tests against measurement, and relative to La₂O₃, the sesquioxides in plain r²SCAN are bound too weakly by 0.4 eV for each Pr, 0.25 for Nd and 0.1 for Sm, and too strongly by up to 0.1 for Tb to Er and 0.2 for Tm. Gd's and Lu's, with 4f in the valence, are 0.15 and 0.2 too weak on that scale. The steps are smaller in alloys. The energy above the hull mostly cancels these steps. A frozen 4f shell overstates the lanthanides' contraction. In our r²SCAN tests against measured cells, insulators' volumes were typically 2% too large with Pr or Nd and 1 to 2% too small with Dy to Tm, against 0.5% too large with Y, La or Lu. Pr's filled 4f level can really lie above the anions' bands, and narrow the gap greatly. Pr₂O₃'s measured optical gap is 3.9 eV (quoted by Boust et al., arXiv:2110.00400), while in our test HSE06 gave 5.3 with Pr's 4f shell frozen.", "r²SCAN+U can choose the wrong magnetic order, or give one to a crystal that really has none."], "caution": "Some of these results are doubtful; see the notes after them.", "values": {"formation_energy_eV_per_atom": -2.726, "energy_above_hull_meV_per_atom": 1, "band_gap_eV": 0.47, "gap_is_direct": true, "least_direct_gap_eV": 0.47, "density_g_per_cm3": 4.86, "volume_Å3_per_atom": 14.64, "magnetic_order_without_4f_moments": "antiferromagnetic", "kind_of_order_is_decided_in_this_method": true, "net_moment_without_4f_moments_μB_per_formula_unit": 0.0, "dimensions_of_bonding": 3, "is_polar": false, "nearest_neighbours_Å": {"Cr–O": 1.7, "Pr–O": 2.45}, "neighbours": {"Pr": "8 O (4 at 2.45 and 4 at 2.50 Å)", "Cr": "4 O at 1.70 Å [CrO₄ tetrahedron, angles 100 to 114°]", "O": "1 Cr at 1.70 Å and 2 Pr at 2.45 and 2.50 Å"}, "shortest_distances_of_other_pairs_Å": {"Pr–Cr": 3.23}, "lowest_mixture_of_other_formulas": [{"formula": "Pr2CrO6", "space_group": "C2/c", "share_of_atoms": 0.625, "formation_energy_eV_per_atom": -2.94, "structure_is_by_analogy": true}, {"formula": "Pr2Cr3O12", "space_group": "Fddd", "share_of_atoms": 0.236, "formation_energy_eV_per_atom": -2.371, "structure_is_by_analogy": true}, {"formula": "Cr2O3", "space_group": "R-3c", "share_of_atoms": 0.139, "formation_energy_eV_per_atom": -2.375, "structure_is_from": "the Materials Project"}], "energy_above_that_mixture_meV_per_atom": 1}, "measured": ["Measured at an unlisted temperature: a = 7.344 Å and c = 6.428 Å (Comptes Rendus Hebdomadaires des Seances de l'Academie des Sciences 259, 411, 1964; COD 1008133). The relaxed volume is 1.3% larger. In the measured cell, the relaxed fractional coordinates put every atom within 0.05 Å of its measured place.", "Measured: volume 14.45 Å³/atom (diffraction)."], "structure": {"origin_choice": 2, "cell": {"a": 7.38, "c": 6.451}, "sites": [["Pr", "4a", 0, 0.75, 0.125], ["Cr", "4b", 0, 0.25, 0.375], ["O", "16h", 0, 0.074, 0.2056]], "relaxed_in": "r²SCAN+U (U = 1 eV on Cr)", "before_relaxation": {"source": "a measured one from the Crystallography Open Database", "space_group": "I4_1/amd", "origin_choice": 2, "cell": {"a": 7.344, "c": 6.428}, "sites": [["Pr", "4a", 0, 0.75, 0.125], ["Cr", "4b", 0, 0.25, 0.375], ["O", "16h", 0, 0.068, 0.207]]}}, "notes_on_the_results": {"notes": ["A learned potential took the relaxation's first steps, and DFT finished it. Its relaxation looked for no distortion of lower symmetry, except any that an order of spins or orbitals brings. A separate calculation of its harmonic phonons, in the same method, gave an imaginary mode. That may mean that the crystal would distort at 0 K, but in a metal or a magnet it can also be only an error of that calculation. These values are for the structure as given.", "Through its 8 O, Pr shares edges with 4 Pr and 2 Cr, and corners with 4 Cr. Through its 4 O, Cr shares edges with 2 Pr, and corners with 4 Pr.", "Another structure of this formula, one built by analogy with a form of LaCrO₄, in space group P2_1/c, lies 2 meV per atom above the crystal, which counts as a tie, and its volume is about 8% smaller.", "The relaxed crystal is itself among the listed phases, one from the Materials Project, and the Materials Project or the COD lists a sample in its space group.", "Occupations of the d shells' natural orbitals, out of 1 for each spin, with U = 1 eV on Cr: Cr, majority 0.96, 0.43 × 2, 0.40, 0.36 and minority 0.39 × 2, 0.35, 0.32, 0.27.", "The electrons with a U may settle in several states, and this is the lowest that a search found in this cell.", "The band gap is direct, at the zone-boundary point k = (1, 0, 0). Here k is in the reciprocal axes of the conventional cell.", "In our tests on oxides of tetravalent or pentavalent Cr, so narrow a gap in r²SCAN with a U was typically a quarter of HSE06's. So it may be several times too narrow, though the only one that we could set against measurement was too wide."]}, "run_times": {"relaxation_and_ground_state": ["The learned potential PET-OMat, first guess at the structure, which DFT may not use (12 atoms): 9 s on 4 vCPUs (AMD EPYC).", "Our DFT code, r²SCAN+U single point, 18 runs: from 5 s (12 atoms, 5×5×5 k-mesh, light settings) to 23 s (12 atoms, 6×6×6 k-mesh, spin-polarised) on 4 vCPUs (AMD EPYC), summing to 3.2 min.", "Our DFT code, r²SCAN+U single point, 6 runs (24 atoms, spin-polarised, light settings): from 9 s (64 k-points) to 18 s (108 k-points) on 16 vCPUs (AMD EPYC), summing to 74 s.", "Our DFT code, r²SCAN+U search for the lowest filling of the orbitals, 2 runs (12 atoms, 3×3×3 k-mesh, spin-polarised, light settings): 5 s to 2.8 min each on 4 vCPUs (AMD EPYC).", "Our DFT code, r²SCAN+U relaxation (12 atoms, 5×5×5 k-mesh, spin-polarised, 6 steps): 11 s on 16 vCPUs (AMD EPYC).", "Our DFT code, r²SCAN+U single point with band energies (12 atoms, 6×6×6 k-mesh, bands at 95 k-points, spin-polarised): 18 s on 16 vCPUs (AMD EPYC).", "Our DFT code, r²SCAN+U single point with band energies, 2 runs (12 atoms, 6×6×6 k-mesh, spin-polarised): 18 s (bands at 13 k-points) and 20 s (bands at 17 k-points) on 4 vCPUs (AMD EPYC).", "Together these used 55 vCPU-minutes."]}}